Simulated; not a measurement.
{"subject": "Diffusion of one Ag adatom at an A step (with a square microfacet) of Ir(111)", "series": ["Adatoms at an A step (with a square microfacet) of Ir(111), in which the adatom changes", "Ag adatoms at an A step (with a square microfacet) of metals' close-packed faces, in which the substrate's metal changes"], "substrate": "The cell has Ir₈₀ and one adatom, in 10.84 × 11.18 Å at 90°, and is 24.3 Å high. It was cut from the fcc crystal (a = 3.834 Å in r²SCAN+rVV10), with close-packed rows along x, and its lowest 40 atoms are held. The slab is the vicinal (3 2 2) face, whose straight steps have no kinks and lie only four or five rows apart. The clean slab was relaxed in each semilocal method, also from one random shake, which found nothing lower by over 0.02 eV. No other reconstruction was tried, whatever the real face does.", "method": {"r²SCAN+rVV10": "Plane-wave PAW in the DFT code, with a cutoff of 570 eV (the middle of a smooth one), 3 × 3 k-points centred on Γ, Gaussian smearing of 0.15 eV extrapolated to zero, and a dipole correction. Sites and saddles were run without spin, unless a test of each found a lower magnetic state. Each site and saddle is converged to 0.03 eV/Å on DFT's own forces, and each saddle's DFT curvature along its path is negative or nearly zero, unless a doubt says otherwise. Forces had an SCF tolerance of 1e-6 eV an atom, which is looser than the default. Each energy had the default, and the program's search for lower electronic states.", "PBEsol": "Converged in the same way at its own lattice constant (-0.1%), with a cutoff of 420 eV. Its points began at r²SCAN+rVV10's, and it had no search of its own for other sites or paths.", "RPBE": "Converged in the same way at its own lattice constant (+1.4%), with a cutoff of 420 eV. Its points began at r²SCAN+rVV10's, and it had no search of its own for other sites or paths.", "search": "The learned potential PET-MAD-S v1.6.0, corrected to this case's 30 r²SCAN+rVV10 points, proposed the structures. From 18 unlike places it found 7 sites and traced 5 paths between sites, and 3 exchanges with one surface atom, of which DFT followed the lowest if it came within about 0.6 eV of the hops. Every energy here is DFT's, but which sites a saddle joins, and the stability of each point in other directions, rest on that corrected potential. An exchange that DFT didn't follow can still end far below the adatom's lowest site.", "left_out": "The energies have no zero-point or thermal part, and no spin–orbit coupling. The cell is neutral, and the surface has no defects but those named."}, "known_errors": ["Against 5 measured barriers along steps, r²SCAN+rVV10's median error is 35% (0.27 eV), and against 10 measured Ehrlich–Schwoebel barriers it is 0.15 eV (120% of their mean size), with 0.68 eV the worst. PBEsol's are 39% and 136%, and RPBE's 30% and 98%. Always guessing the median measured value would err by 18% and 0.05 eV (44%), so both miss our marks. It was noticed afterwards that one measured descent probably counts from a trap at the step's brink. Counted so, r²SCAN+rVV10's median error falls to 0.10 eV (85%), which still misses. Real steps have kinks, at which descent can be easier. On flat faces, mostly of metals, r²SCAN+rVV10's barriers have a median error of 26% against 87 measurements, which misses our mark of 20%.", "Against 26 measured adsorption energies of metal atoms, nearly all on metals, r²SCAN+rVV10's median error is 26% (0.53 eV; always guessing the measured median gives 15%), and it binds too strongly in 21. That misses our mark of 10%.", "A harder search from other starts, begun on another potential, was made for 7 random cases of this sort (1 slower one had not ended, and may do worse). It changed none of 27 barriers by over 0.03 eV, and 1 more had a value in only one of the searches. Rearranged structures are only met by chance, and it met one over 0.1 eV below the usual search's lowest in none of those cases.", "In 4 random cases at steps, one more layer with a finer k-mesh and more vacuum changed barriers by a mean of 0.02 eV (4% of their mean size) and at most 0.05 eV, and adsorption energies by a mean of 0.01 eV (1% or less of their mean size) and at most 0.01 eV. It changed one case's Ehrlich–Schwoebel barriers by more, from +0.09 to -0.06 eV by a hop, and from -0.07 to -0.16 by exchange. Wider terraces weren't tried. "], "meanings": "An adsorption energy is from the clean slab and the free atom, and is negative where the atom binds. The terrace's hop runs along the step, between the first and second rows behind the edge's own. A barrier for descending counts from the lowest site at the brink, or from the terrace's if the brink has none. An Ehrlich–Schwoebel barrier is the descent's saddle less that of the terrace's hop. In an exchange the adatom takes the place of an atom of the edge, and pushes it out to the step's foot. Exchange on the terrace and along the foot isn't covered, though on some (100) faces it is the terrace's easier move.", "energies_eV": {"barrier for hopping on the terrace": {"r²SCAN+rVV10": 0.117, "PBEsol": 0.119, "RPBE": 0.089}, "barrier for hopping along the step's foot": {"r²SCAN+rVV10": 0.375, "PBEsol": 0.417, "RPBE": 0.301}, "barrier for descending by a hop": {"r²SCAN+rVV10": 0.196, "PBEsol": 0.172, "RPBE": 0.076}, "Ehrlich–Schwoebel barrier, by a hop": {"r²SCAN+rVV10": 0.096, "PBEsol": 0.038, "RPBE": -0.026}, "energy at the step's foot, from the terrace": {"r²SCAN+rVV10": -0.768, "PBEsol": -0.782, "RPBE": -0.544}, "adsorption energy at the step's foot": {"r²SCAN+rVV10": -3.751, "PBEsol": -3.643, "RPBE": -2.606}}, "agreement_between_methods": ["The barrier for hopping along the step's foot spans 0.116 eV among these 3 methods, or 32% of their mean size.", "They disagree on the sign of the Ehrlich–Schwoebel barrier, by a hop.", "The adsorption energy at the step's foot spans 1.145 eV among these 3 methods, or 34% of their mean size."], "rates_per_second": {"about": "At 25, 100, 250 and 400 °C, for crossing one copy of that saddle from the site that its barrier counts from, by transition-state theory with no tunnelling or recrossing. Every method takes r²SCAN+rVV10's prefactors, which treat the adatom alone, on a held slab, as a quantum harmonic oscillator. The prefactors haven't been checked against measurements, and an error of 0.1 eV in a barrier changes a rate 49-fold at 25 °C and 5.6-fold at 400 °C.", "hopping on the terrace": {"prefactor": "1.3e12, 1.3e12, 1.3e12, 1.3e12 (from vibrations of 1.7, 1.8 and 4.4 THz at the site, and 2.2 and 4.4 THz across the saddle)", "note": "The barrier is under 3 kT from 100 °C in RPBE, and from 250 °C in r²SCAN+rVV10 and PBEsol. The motion is then no longer by separate hops, and the rate is only a scale.", "r²SCAN+rVV10": "1.4e10, 3.5e10, 1.0e11, 1.8e11", "PBEsol": "1.3e10, 3.3e10, 9.6e10, 1.7e11", "RPBE": "4.2e10, 8.5e10, 1.9e11, 2.9e11", "fastest_over_slowest": "3.2, 2.5, 1.9, 1.7"}, "hopping along the step's foot": {"prefactor": "3.2e12, 3.2e12, 3.2e12, 3.2e12 (from vibrations of 2.3, 2.9 and 4.0 THz at the site, and 1.9 and 4.3 THz across the saddle)", "r²SCAN+rVV10": "1.5e6, 2.8e7, 7.9e8, 5.0e9", "PBEsol": "2.9e5, 7.5e6, 3.1e8, 2.4e9", "RPBE": "2.6e7, 2.8e8, 4.1e9, 1.8e10", "fastest_over_slowest": "91, 37, 13, 7.4"}, "descending by a hop": {"prefactor": "1.3e12, 1.3e12, 1.3e12, 1.3e12 (from vibrations of 1.7, 1.7 and 4.4 THz at the site, and 2.3 and 4.4 THz across the saddle)", "note": "The barrier is under 3 kT from 25 °C in RPBE, and from 400 °C in PBEsol. The motion is then no longer by separate hops, and the rate is only a scale.", "r²SCAN+rVV10": "6.2e8, 2.9e9, 1.7e10, 4.4e10", "PBEsol": "1.6e9, 6.1e9, 2.8e10, 6.6e10", "RPBE": "6.7e10, 1.2e11, 2.4e11, 3.5e11", "fastest_over_slowest": "1.1e2, 42, 14, 7.9"}}, "sites_and_saddles_in_r²SCAN+rVV10": {"terrace site": {"nearest_neighbours_A": "2 Ir at 2.72, 1 Ir at 2.73", "distance_beyond_the_edge's_row_A": -3.79, "height_over_the_edge's_row_A": 2.27, "most_displaced_atom_of_the_slab": "Ir, by 0.04 Å", "adatom's_Bader_charge_e": 0.25, "adatom's_Hirshfeld_moment_muB": 0.0, "change_in_the_work_function_eV": -0.58, "atoms_around_the_adatom_A": "Ag 0.00 0.00 0.00; Ir 1.38 0.33 -2.32; Ir -1.38 0.33 -2.32; Ir 0.00 -2.00 -1.86; Ir 2.72 -1.96 -1.87; Ir -2.72 -1.96 -1.87; Ir 0.00 2.65 -2.79"}, "saddle on the terrace": {"energy_over_the_terrace_site_eV": 0.117, "nearest_neighbours_A": "2 Ir at 2.66", "distance_beyond_the_edge's_row_A": -3.35, "height_over_the_edge's_row_A": 2.3, "most_displaced_atom_of_the_slab": "Ir, by 0.05 Å", "adatom's_Bader_charge_e": 0.26, "adatom's_Hirshfeld_moment_muB": 0.0, "change_in_the_work_function_eV": -0.6, "adatom's_rough_share_of_the_motion_along_the_path": 0.99, "atoms_around_the_adatom_A": "Ag 0.00 0.00 0.00; Ir 0.64 0.77 -2.46; Ir -0.75 -1.58 -2.00; Ir 1.98 -1.53 -1.98; Ir -2.09 0.75 -2.43; Ir 0.63 -3.76 -1.59"}, "site at the brink": {"energy_over_the_terrace_site_eV": 0.017, "nearest_neighbours_A": "3 Ir at 2.72", "distance_beyond_the_edge's_row_A": -1.48, "height_over_the_edge's_row_A": 2.26, "most_displaced_atom_of_the_slab": "Ir, by 0.04 Å", "adatom's_Bader_charge_e": 0.23, "adatom's_Hirshfeld_moment_muB": 0.0, "change_in_the_work_function_eV": -0.61, "atoms_around_the_adatom_A": "Ag 0.00 0.00 0.00; Ir -1.38 0.33 -2.32; Ir 1.38 0.33 -2.32; Ir 0.00 -1.93 -1.92; Ir 0.00 2.60 -2.77; Ir 2.72 -1.90 -1.91; Ir -2.72 -1.90 -1.91"}, "saddle of the descent by a hop": {"energy_over_the_terrace_site_eV": 0.213, "nearest_neighbours_A": "1 Ir at 2.64, 1 Ir at 2.65", "distance_beyond_the_edge's_row_A": 0.67, "height_over_the_edge's_row_A": 2.17, "most_displaced_atom_of_the_slab": "Ir, by 0.03 Å", "adatom's_Bader_charge_e": 0.18, "adatom's_Hirshfeld_moment_muB": 0.0, "change_in_the_work_function_eV": -0.61, "adatom's_rough_share_of_the_motion_along_the_path": 1.0, "atoms_around_the_adatom_A": "Ag 0.00 0.00 0.00; Ir -1.38 0.24 -2.24; Ir 1.38 0.24 -2.24; Ir 0.00 2.43 -2.66; Ir 0.00 0.41 -4.48; Ir -2.72 2.44 -2.67; Ir 2.72 2.44 -2.67; Ir -1.35 -1.88 -3.91; Ir 1.36 -1.88 -3.91"}, "site at the step's foot": {"energy_over_the_terrace_site_eV": -0.768, "nearest_neighbours_A": "2 Ir at 2.76, 2 Ir at 2.81, 1 Ir at 2.85", "distance_beyond_the_edge's_row_A": 2.45, "height_over_the_edge's_row_A": 0.21, "most_displaced_atom_of_the_slab": "Ir, by 0.05 Å", "adatom's_Bader_charge_e": 0.22, "adatom's_Hirshfeld_moment_muB": 0.0, "change_in_the_work_function_eV": -0.22, "atoms_around_the_adatom_A": "Ag 0.00 0.00 0.00; Ir 1.38 0.24 -2.38; Ir -1.39 0.24 -2.38; Ir 1.36 2.37 -0.68; Ir -1.36 2.37 -0.68; Ir 0.00 -2.04 -1.99; Ir 0.00 2.55 -2.91; Ir 2.72 -2.03 -2.01; Ir -2.72 -2.03 -2.01"}, "saddle along the step's foot": {"energy_over_the_terrace_site_eV": -0.393, "nearest_neighbours_A": "1 Ir at 2.62, 1 Ir at 2.84, 2 Ir at 2.98", "distance_beyond_the_edge's_row_A": 2.85, "height_over_the_edge's_row_A": 0.23, "most_displaced_atom_of_the_slab": "Ir, by 0.10 Å", "adatom's_Bader_charge_e": 0.26, "adatom's_Hirshfeld_moment_muB": 0.0, "change_in_the_work_function_eV": -0.3, "adatom's_rough_share_of_the_motion_along_the_path": 1.0, "atoms_around_the_adatom_A": "Ag 0.00 0.00 0.00; Ir 0.00 0.65 -2.54; Ir 0.00 2.74 -0.78; Ir -1.36 -1.64 -2.09; Ir 1.36 -1.64 -2.09; Ir 2.72 0.63 -2.44; Ir -2.72 0.63 -2.44; Ir 2.71 2.73 -0.78; Ir -2.71 2.73 -0.78"}}, "clean_surface": {"work_function_eV": {"r²SCAN+rVV10": 5.49, "PBEsol": 5.48, "RPBE": 5.22}}, "free_atom": {"moment_muB": {"r²SCAN+rVV10": 1.0, "PBEsol": 1.0, "RPBE": 1.0}}, "run_times": ["r²SCAN+rVV10 relaxation of a bulk metal in the DFT code (1 atoms): 12 s on 8 vCPUs (AMD EPYC).", "r²SCAN+rVV10 relaxation of a clean slab (80 atoms): 1,100 s on 16 vCPUs (AMD EPYC).", "search for sites and paths on the learned potential PET-MAD-S v1.6.0 (81 atoms): 517 s on 8 vCPUs (AMD EPYC).", "r²SCAN+rVV10 single points that steer the search in the DFT code, 4 runs (81 atoms): 12 to 22 s each on one H100.", "search for sites and paths on the learned potential PET-MAD-S v1.6.0, corrected to the DFT points so far, 2 runs (81 atoms): 276 to 355 s each on 8 vCPUs (AMD EPYC).", "r²SCAN+rVV10 points that settle a minimum, and its search for lower states, in the DFT code, 3 runs (81 atoms): 58 to 83 s each on one H100.", "r²SCAN+rVV10 points that settle a saddle, and its search for lower states, in the DFT code, 4 runs (81 atoms): 65 to 78 s each on one H100.", "r²SCAN+rVV10 single point of a clean slab, with the search for lower states, in the DFT code (80 atoms): 826 s on 16 vCPUs (AMD EPYC).", "r²SCAN+rVV10 states of a free atom in the DFT code (1 atoms): 38 s on 8 vCPUs (AMD EPYC).", "r²SCAN+rVV10 single points for the adatom's vibrations in the DFT code, 6 runs (81 atoms): 28 to 39 s each on one H100.", "PBEsol relaxation of a bulk metal in the DFT code (1 atoms): 8 s on 8 vCPUs (AMD EPYC).", "PBEsol relaxation of a clean slab, 2 runs (80 atoms): 39 to 290 s each on 16 vCPUs (AMD EPYC).", "PBEsol single point of a clean slab, with the search for lower states, in the DFT code (80 atoms): 305 s on 16 vCPUs (AMD EPYC).", "PBEsol states of a free atom in the DFT code (1 atoms): 9 s on 8 vCPUs (AMD EPYC).", "PBEsol points that settle a minimum, and its search for lower states, in the DFT code, 3 runs (81 atoms): 29 to 42 s each on one H100.", "PBEsol points that settle a saddle, and its search for lower states, in the DFT code, 4 runs (81 atoms): 33 to 57 s each on one H100.", "RPBE relaxation of a bulk metal in the DFT code (1 atoms): 9 s on 8 vCPUs (AMD EPYC).", "RPBE relaxation of a clean slab, 2 runs (80 atoms): 39 to 423 s each on 16 vCPUs (AMD EPYC).", "RPBE single point of a clean slab, with the search for lower states, in the DFT code (80 atoms): 300 s on 16 vCPUs (AMD EPYC).", "RPBE states of a free atom in the DFT code (1 atoms): 10 s on 8 vCPUs (AMD EPYC).", "RPBE points that settle a minimum, and its search for lower states, in the DFT code, 3 runs (81 atoms): 33 to 46 s each on one H100.", "RPBE points that settle a saddle, and its search for lower states, in the DFT code, 4 runs (81 atoms): 33 to 55 s each on one H100."]}